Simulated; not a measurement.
{"formula": "Zr2Au3Al5", "space_group": "Cmc2_1", "property": "plasma frequency and Fermi velocity", "method": {"name": "r²SCAN", "program": "The DFT code and BoltzTraP2 26.3.1", "known_error": "In our tests on 28 metals, its plasma frequencies missed the measured ones by 13% in the median and were mostly too high, most of all in the magnets Fe and FeSn, at 1.7 and 2.6 times the measured."}, "notes": ["BoltzTraP2 interpolated the bands from 744 irreducible k-points. The sums over the Fermi surface are at 300 K, without spin–orbit coupling. The plasma frequency is Drude's, unscreened. All electrons are taken to have one mean free path λ, which isn't calculated. Correlations that make electrons heavier are left out."], "values": {"plasma_frequency_eV": 1.5, "rms_fermi_velocity_1e5_m_per_s": 2.4, "resistivity_times_mean_free_path_1e-16_ohm_m2": 58.4, "lowest_plasma_frequency_eV": 0.91, "highest_plasma_frequency_eV": 1.81, "resistivity_times_mean_free_path_along_best_axis_1e-16_ohm_m2": 39.4, "resistivity_times_mean_free_path_along_worst_axis_1e-16_ohm_m2": 122}, "structure": {"cell": {"a": 4.242, "b": 24.465, "c": 6.789}, "sites": [["Zr", "4a", 0, 0.0178, 0], ["Zr", "4a", 0, 0.3252, 0.0091], ["Au", "4a", 0, 0.1073, 0.7441], ["Au", "4a", 0, 0.2762, 0.533], ["Au", "4a", 0, 0.4494, 0.7895], ["Al", "4a", 0, 0.1028, 0.3551], ["Al", "4a", 0, 0.2077, 0.8188], ["Al", "4a", 0, 0.2113, 0.2366], ["Al", "4a", 0, 0.3812, 0.4977], ["Al", "4a", 0, 0.449, 0.1747]], "relaxed_in": "r²SCAN", "starting_structure": "a calculated one from the Alexandria database"}, "ground_state": {"method": "r²SCAN", "program": "dft", "energy_above_hull_meV_per_atom": 18, "magnetic_order": "none"}, "notes_on_the_results": {"notes": ["The plasma frequency is 1.81 eV along c, 1.62 along a and 0.91 along b, with a root mean square of 1.50. On their own k-mesh, these sums have 0.26 states per eV and atom at the Fermi level.", "The resistivity times λ is 39.4 × 10⁻¹⁶ Ω m² along c, 56.3 along a and 122 along b, with a harmonic mean of 58.4."]}, "run_times": {"this_property": ["r²SCAN single point with band energies, 7 runs (20 atoms, 120 k-points): from 23 s (bands at 62 k-points) to 2.6 min (bands at 320 k-points) on 16 vCPUs (Intel Xeon), summing to 11 min.", "BoltzTraP2, band interpolation and Boltzmann transport, 4 runs (20 atoms, 9 bands): from 2 s (62 irreducible k-points) to 4 s (744 irreducible k-points) on 4 vCPUs (AMD EPYC), summing to 12 s.", "Together these used 3.0 vCPU-hours."]}}